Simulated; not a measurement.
{"property": "core-level binding energies and their shifts (XPS)", "surface": "Ru(0001), with a quarter layer of O in hcp hollows (2×2)", "species": "MeSH (methanethiol), adsorbed whole. Its S is bonded to 1 Ru of the surface. It donates 1 hydrogen bond.", "structure_from": "r²SCAN+rVV10 in our DFT code relaxed it, after a search with a learned potential. It's the lowest structure found in which the adsorbate stays whole, and its reactions, which may lead lower, weren't searched for. In that functional it lies at -1.65 eV from the clean slab and the free adsorbate.", "series": ["Core levels after adsorption of H2S and the thiols, RSH, on Ru(0001), with a quarter layer of O in hcp hollows (2×2), changing the group R", "Core levels after adsorption of MeSH on metals with adsorbed O, changing the metal, with its usual cover of O", "Core levels after adsorption of MeSH on the metals, nitrides and oxides that meet in selective deposition, changing the surface", "Core levels after adsorption of MeSH on Ru(0001), changing how the surface is ended"], "slab": "The slab was cut from the bulk crystal, with 4 atomic layers. The lowest 2 are held at the bulk's places. Here its cell has 64 Ru, 4 O, C, S and 4 H in all, on 1.01 nm², which makes 0.99 of the added species per nm².", "definition": "A binding energy is the energy that takes one electron out of that atom's core shell, with the other electrons relaxed and the nuclei held, as in the main line of an X-ray photoelectron spectrum (XPS). It counts from the Fermi level. For a shift from a gas, the clean face's work function is added. A shift is this line less the other, so that a positive one is a higher binding energy. Its initial-state part is the change in the depth of the shell's Kohn–Sham level without a hole, and its final-state part is the rest, which is negative where the hole is better screened. Satellites, multiplets and vibrations are left out.", "method": "Plane-wave PAW DFT in VASP 6.6.1, in r²SCAN, RPBE and PBEsol, all on that one structure, with a cutoff of 450 eV, real-space projectors, Gaussian smearing of 0.15 eV, a shifted 3×3 mesh, and the Coulomb kernel cut off across the vacuum. The PAW files are Ru, O, C, S_GW and H. Each energy is the difference of two self-consistent total energies, with and without the hole (ΔSCF). The hole is spherical and has no spin, and the rest of the core is frozen. The runs have no spin. The electron goes to the Fermi level. Our own classical correction, for a charge and its mirror image with the calculated dipole, takes out the repulsion of the hole's periodic images. Charges are Bader's, from critic2, and count the hole's own. They're only a rough guide to a shift, since a hole makes its atom's basin swell, and the border between two atoms of one element moves easily. So a species' gain of Bader electrons overstates what the hole draws from the slab, most of all where its atom is bonded to the surface. A bond here is a distance within about 0.4 Å of the sum of two covalent radii.", "scale": "The calculation gives only differences, so each functional is made to match one measured line of each element, which no shift depends on: S 2p3/2 at 170.2 eV in H2S gas (as given by Jolly, 1980); C 1s at 290.84 eV in CH4 gas (as given by Wang and Chong, 2025); Ru 3d5/2 at 280 eV from the Fermi level in ruthenium (as given by the X-Ray Data Booklet).", "known_errors": "Our lab check was on faces of metals, clean and with atoms or small molecules. r²SCAN missed 19 measured shifts of the substrate's own top atoms by 0.07 eV on average, or 20% of their mean size (RPBE by 0.06 eV and PBEsol by 0.06 eV), and by 0.1 at most, and had the right sign in 15 of the 15 of 0.2 eV or more. It missed 34 binding energies by 0.20 eV on average, or 0.05% (RPBE by 0.26 eV and PBEsol by 0.27 eV), and by 0.7 at most. In a change of those from one species or surface to another it missed by 0.29 eV, or 23% of the changes' mean size. That met our own marks. It had no case like this one, with such a species on this sort of substrate, so these values' errors may be larger. On the molecules by which we chose the PAW files, r²SCAN's shifts differed on average from those of all-electron PySCF, whose whole core relaxes, by 0.29 eV for S (6%; 6 molecules; 0.05 eV in the final-state part alone), 0.05 eV for C (1%; 10 molecules; 0.03 eV in the final-state part alone) and 0.34 eV for Ru (5%; 3 molecules; 0.07 eV in the final-state part alone). In tests on Al, Cu or Ru, a line moved by 0.02 eV on average and 0.07 at most with the holes twice as far apart, at the same coverage (6 holes, in PBEsol); by 0.01 eV on average and 0.02 at most with a finer k-mesh (6 holes, in PBEsol); by 0.04 eV on average and 0.14 at most with a cutoff of 600 eV and exact projectors (6 holes, in r²SCAN). At the top of a tall species the holes' distance moved one by 0.11 eV. No thicker slab of a metal was tested. No shift of a surface species from a free molecule was checked against measurements, and such a one also has the error of the face's vacuum level. The lines are for this coverage, and include the field of the species in the other cells. In three PBEsol tests outside metals, a quarter of the coverage moved a line by 0.14 to 0.37 eV, or 14 to 27% of the species' change to the vacuum level. A line also depends on its structure: bonds 0.02 Å shorter moved one molecule's Hf 4f by 0.22 eV.", "substrate": {"about": "Its own lines are of a hole in a supercell of 96 atoms of the bulk crystal, at the slab's calculated lattice. The scales' crystals have lattices of their own, so even a pure metal's line can differ a little from the one that sets its scale.", "binding_energy_eV": {"Ru 3d5/2": {"r²SCAN": 279.99, "RPBE": 280.0, "PBEsol": 279.99}}, "clean_face's_work_function_eV": {"r²SCAN": 5.21, "RPBE": 5.02, "PBEsol": 5.3}, "work_function_with_the_species_in_r²SCAN_eV": 4.41}, "lines": [{"line": "S 2p3/2", "atom": "S1", "which_is": "S in MeSH, bonded to H and C, and to Ru of the surface", "atoms_like_it_with_itself": 1, "bond_lengths_ang": {"H": [1.35], "C": [1.82], "surface Ru": [2.39]}, "hydrogen_bonds": ["donated to O, 2.23 Å from the H"], "height_over_the_clean_face's_outermost_heavy_atom_ang": 1.2, "binding_energy_eV": {"r²SCAN": 163.44, "RPBE": 163.45, "PBEsol": 163.41}, "shifts": [{"from": "free MeSH's S bonded to H and C", "eV": {"r²SCAN": -0.81, "RPBE": -0.98, "PBEsol": -0.79}, "initial-state_part_in_r²SCAN_eV": 2.26, "final-state_part_in_r²SCAN_eV": -3.07}], "in_r²SCAN": {"bader_charge_without_and_with_the_hole_e": [0.03, -0.11], "species'_gain_of_bader_electrons_with_the_hole": 0.61, "correction_for_the_hole's_images_already_included_eV": -0.03}}, {"line": "C 1s", "atom": "C2", "which_is": "C in MeSH, bonded to 3 H and S", "atoms_like_it_with_itself": 1, "bond_lengths_ang": {"H": [1.09, 1.09, 1.09], "S": [1.82]}, "height_over_the_clean_face's_outermost_heavy_atom_ang": 2.2, "binding_energy_eV": {"r²SCAN": 284.84, "RPBE": 284.84, "PBEsol": 284.76}, "shifts": [{"from": "free MeSH's C bonded to 3 H and S", "eV": {"r²SCAN": -1.56, "RPBE": -1.68, "PBEsol": -1.55}, "initial-state_part_in_r²SCAN_eV": 1.04, "final-state_part_in_r²SCAN_eV": -2.6}], "in_r²SCAN": {"bader_charge_without_and_with_the_hole_e": [-0.15, -1.13], "species'_gain_of_bader_electrons_with_the_hole": 0.55, "correction_for_the_hole's_images_already_included_eV": -0.09}}, {"line": "Ru 3d5/2", "atom": "Ru3", "which_is": "surface Ru bonded to 9 Ru, and to S of the species", "atoms_like_it_with_itself": 1, "bond_lengths_ang": {"Ru": "2.59 to 2.72", "species S": [2.39]}, "height_over_the_clean_face's_outermost_heavy_atom_ang": -1.2, "binding_energy_eV": {"r²SCAN": 279.65, "RPBE": 279.68, "PBEsol": 279.69}, "shifts": [{"from": "the substrate's own line", "eV": {"r²SCAN": -0.34, "RPBE": -0.31, "PBEsol": -0.3}, "initial-state_part_in_r²SCAN_eV": -0.36, "final-state_part_in_r²SCAN_eV": 0.02}], "in_r²SCAN": {"bader_charge_without_and_with_the_hole_e": [0.04, -0.26], "correction_for_the_hole's_images_already_included_eV": 0.0}}], "agreement_of_the_functionals": {"shifts_whose_sign_they_agree_on": 3, "shifts_whose_sign_they_disagree_on": 0, "their_mean_span": "0.12 eV, or 13% of the shifts' mean size"}, "clean_face's_top_atoms'_binding_energies_in_r²SCAN_eV": ["Ru bonded to O and 9 Ru, 1.1 Å deep: 280.10", "Ru bonded to 9 Ru, 1.2 Å deep: 279.49", "Ru bonded to 12 Ru, 3.2 Å deep: 280.20"], "structure": {"about": "In Å, with z along the outward normal. The atoms with lines are numbered, and the rest of the species and the slab's nearest atoms follow.", "cell_ang": [[10.788, 0.0, 0.0], [-5.394, 9.343, 0.0], [0.0, 0.0, 21.0]], "atoms": ["S1 0.00 0.00 0.00", "C2 1.08 -1.07 1.00", "Ru3 0.21 -0.19 -2.37", "H 1.03 -2.10 0.65", "H 2.09 -0.70 0.89", "H 0.75 -0.99 2.03", "H -1.14 -0.69 0.24", "O -2.48 -1.74 -1.20", "O 2.94 -1.75 -1.22", "Ru 0.22 -1.77 -4.44", "Ru -1.15 0.61 -4.44", "Ru 1.59 0.61 -4.44", "Ru -1.05 -2.58 -2.35", "Ru 1.50 -2.57 -2.36", "Ru -2.50 -0.10 -2.36", "Ru 2.92 -0.10 -2.35", "Ru -1.22 2.12 -2.35", "Ru 1.66 2.11 -2.35", "O 0.22 2.94 -1.23"]}, "run_times": ["the ground state of a slab in VASP, in PBEsol and then RPBE and then r²SCAN (74 atoms): 1,619 s on 16 vCPUs (AMD EPYC).", "a core hole of a slab in VASP, in PBEsol and then RPBE and then r²SCAN, 3 runs (74 atoms): 1,976 to 5,026 s each on 16 vCPUs (AMD EPYC, Intel Xeon)."]}